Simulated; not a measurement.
{"formula": "Ag3GeTe4", "space_group": "I-42m", "property": "electric field gradients and quadrupole couplings", "method": {"name": "r²SCAN+rVV10", "program": "dft", "known_error": "In our tests on 74 crystals, 83 quadrupole couplings of various elements lay typically 10% from the measured ones, and within 25% four times in five, though small ones can be far off."}, "notes": ["The gradients are for atoms at rest. Vzz is the tensor's principal value of largest size. A coupling is the size of eQVzz/h, for the isotope's tabulated quadrupole moment Q (Stone, IAEA, INDC(NDS)-0833, 2021). A site's number counts its element's sites in the structure's order.", "Spin–orbit coupling is left out, which can move the gradients at and beside Te. In our tests it moved some heavy elements' by next to nothing, and Bi's in Bi₂Se₃ by over half."], "caution": "Some of these results are doubtful; see the notes after them.", "values": {"sites": {"Ag1": {"Vzz_1e21_V_per_m2": 3.56, "asymmetry": 0.0}, "Ag2": {"Vzz_1e21_V_per_m2": -2.06, "asymmetry": 0.0}, "Ge": {"Vzz_1e21_V_per_m2": -0.01}, "Te": {"Vzz_1e21_V_per_m2": 43.0, "asymmetry": 0.06}}}, "structure": {"cell": {"a": 6.226, "c": 12.598}, "sites": [["Ag", "2a", 0, 0, 0], ["Ag", "4d", 0, 0.5, 0.25], ["Ge", "2b", 0, 0, 0.5], ["Te", "8i", 0.2403, 0.2403, 0.3782]], "relaxed_in": "r²SCAN+rVV10", "starting_structure": "a calculated one from the Open Quantum Materials Database"}, "ground_state": {"method": "r²SCAN+rVV10", "program": "dft", "energy_above_hull_meV_per_atom": 26, "magnetic_order": "none"}, "notes_on_the_results": {"notes": ["By Löwdin's projections, Ge's p orbital along the axis of Vzz holds 0.81 electrons, and the two across it 0.81 each on average. These counts move charge from anions to cations, so they compare only between sites with like neighbours, and to about 0.03 electron. In our tests an imbalance of under 0.2 electron followed the gradient poorly.", "At Ag1, Ag2 and Te, a coarser mesh of k-points may change the gradient by up to a quarter, or by 0.04 × 10²¹ V/m² where it is small.", "At Ge the asymmetry comes out as 0.00, with Vzz along c, and 73Ge's coupling and highest NQR line as 0.048 and 0.008 MHz. Only Vzz is given as a value, and it shows only that the gradient is near zero, since in a metal so small a one may be mostly the k-mesh's noise."]}, "run_times": {"this_property": ["r²SCAN+rVV10 single point with electric field gradients, 2 runs (8 atoms): 18 s (800 k-points) and 28 s (1,600 k-points) on 16 vCPUs (AMD EPYC).", "r²SCAN+rVV10 single point (8 atoms, 392 k-points): 49 s on 4 vCPUs (AMD EPYC).", "Together these used 16 vCPU-minutes."]}}